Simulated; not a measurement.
{"material": "amorphous In₆₇Hf₁₉Zn₁₄ oxide", "family": "amorphous oxide semiconductors", "design": {"base": "In", "second": "Hf", "second_percent": 19, "third": "Zn", "third_percent": 14, "fourth": null, "fourth_percent": 0}, "nominal_atomic_percent": {"Hf": 7.52, "In": 26.53, "O": 60.4, "Zn": 5.54}, "method": "One cell of this glass, which learned potentials quenched from the melt and DFT then relaxed. One cell's values scatter about the glass's. Springs kept the hot anions from pairing. So fast a quench leaves more disorder than a real glass has, and the composition may really crystallise or unmix. VASP then calculated the cells in r²SCAN+rVV10 at one k-point, without spin. A cell counts as relaxed if no force is over 0.15 eV/Å. A learned potential proposes how the ions follow a strain or a field, and directions in which it slides are pinned. That can leave one cell's modulus a fifth too high. The moduli are Voigt's averages, an upper bound. Neighbours are counted within 1.32 times the cation's usual distance to its three nearest anions, and their means are over the cations. The mean bond length averages each kind of bond's median. The formation energy is from the elements' crystals and molecules, whose runs had their own cutoff and k-meshes, with no correction. The electrons' responses are plain r²SCAN's. The spectrum is of independent electrons on a finer mesh, with the empty bands raised by HSE06's shift. Tauc's line is fitted where α is 30,000 to 200,000 per cm, and no gap is given where it ends well below the cells' lowest transitions. The index is at 633 nm, from ε∞ in a finite field, with that spectrum's dispersion.", "check_against_measurements": {"summary": "Against measurements on dense films and bulk glasses of oxides and oxynitrides, this method's mean error, and its root-mean-square error in a change, were: density 1% low and 5% (45 cases); Young's modulus 18% low and 21% (29 cases); index 1% high and 3% (34 cases); dielectric constant κ 3% low and 37% (76 cases); Tauc gap 13% low and 23% (31 cases, and 1 with no value). Over amorphous materials of all sorts, they were 1% high and 2% for 50 bond lengths, and 1% high and 13% for 53 coordination numbers. No formation energy or thermal conductivity was compared.", "properties": {"density": {"bar": "met", "least_change_taken_as_resolved": "12%"}, "Young's modulus": {"bar": "missed, with an error in a change of 21% (23% among films), against a bar of 11% and 64% for predicting no change", "least_change_taken_as_resolved": "26%"}, "refractive index": {"bar": "missed, with an error in a change of 4.1% among films, against a bar of 3.5% and 19% for predicting no change", "least_change_taken_as_resolved": "7%"}, "dielectric constant κ": {"bar": "missed, with an error in a change of 37% (45% among films), against a bar of 15% and 90% for predicting no change", "least_change_taken_as_resolved": "57%"}, "mean bond length": {"bar": "missed, with an error in a change of 2.7% among films, against a bar of 2% and 22% for predicting no change", "least_change_taken_as_resolved": "4%"}, "mean coordination number": {"bar": "missed, with an error in a change of 13% (15% among films), against a bar of 10% and 69% for predicting no change", "least_change_taken_as_resolved": "17%"}}}, "atoms_in_the_cell": {"Hf": 7, "In": 26, "O": 58, "Zn": 5}, "density_g_per_cm3": 7.398, "youngs_modulus_gpa": 115.683, "mean_coordination": 5.632, "mean_bond_length_angstrom": 2.146, "formation_energy_ev_per_atom": -2.167, "bulk_modulus_gpa": 106.527, "shear_modulus_gpa": 43.852, "failures": [], "structure_from_the_learned_potential": {"cubic_cell_side_angstrom": 10.752, "positions_angstrom": {"Hf": [[7.138, 4.42, 7.281], [6.749, 4.34, 3.705], [0.984, 8.003, 2.929], [0.871, 10.28, 8.003], [3.407, 3.856, 9.27], [8.502, 4.946, 10.105], [0.123, 8.056, 10.339]], "In": [[6.174, 10.55, 3.525], [6.093, 9.607, 7.011], [0.534, 5.068, 8.515], [8.009, 2.193, 1.371], [1.815, 5.445, 0.86], [9.852, 5.643, 5.104], [4.599, 2.634, 1.621], [2.645, 0.191, 3.587], [6.896, 7.133, 4.842], [5.434, 5.719, 1.219], [4.114, 7.868, 3.617], [5.704, 9.527, 0.681], [8.417, 2.107, 5.292], [4.792, 2.063, 5.859], [0.045, 2.789, 3.092], [8.533, 7.637, 1.981], [3.999, 5.132, 6.58], [3.516, 7.794, 9.146], [1.605, 7.776, 6.036], [6.242, 2.019, 8.959], [9.224, 9.612, 5.372], [2.595, 4.775, 3.859], [8.652, 10.305, 9.421], [2.696, 10.412, 0.665], [6.494, 7.32, 9.349], [1.353, 2.532, 6.095]], "O": [[9.805, 8.908, 3.303], [6.853, 9.33, 9.704], [4.466, 0.549, 4.517], [2.305, 8.75, 7.732], [1.328, 9.695, 9.994], [0.549, 6.881, 4.428], [6.98, 9.02, 2.257], [2.412, 8.901, 4.311], [9.397, 4.096, 8.386], [2.956, 1.384, 1.752], [3.177, 6.416, 5.223], [7.738, 6.211, 8.15], [4.321, 2.119, 9.863], [8.344, 4.342, 5.642], [5.665, 6.523, 3.156], [4.937, 7.414, 0.043], [8.078, 10.082, 7.228], [2.171, 1.016, 7.571], [6.82, 4.096, 9.387], [3.979, 5.684, 8.61], [8.23, 6.029, 3.5], [6.617, 3.911, 1.647], [5.752, 8.854, 4.974], [7.556, 2.381, 7.318], [4.599, 4.141, 3.119], [4.188, 9.546, 2.212], [9.969, 6.334, 9.68], [1.428, 3.817, 10.113], [2.103, 4.013, 7.618], [7.769, 1.334, 10.154], [3.869, 4.518, 0.428], [9.385, 9.174, 0.496], [0.336, 9.569, 6.193], [10.174, 1.703, 6.385], [0.172, 6.393, 6.97], [2.613, 6.7, 2.447], [6.137, 1.065, 1.753], [0.539, 4.098, 4.793], [6.405, 2.676, 4.725], [1.824, 6.838, 10.051], [8.036, 0.249, 4.409], [1.482, 4.029, 2.262], [4.079, 9.907, 9.966], [3.244, 3.387, 5.389], [9.398, 3.657, 0.483], [5.078, 3.491, 7.51], [5.232, 0.692, 7.483], [10.401, 0.938, 9.185], [1.172, 1.428, 4.251], [7.495, 6.441, 0.432], [10.113, 1.415, 1.552], [8.621, 3.032, 3.305], [0.011, 7.036, 1.427], [5.213, 7.941, 7.799], [8.67, 7.587, 5.781], [6.018, 5.379, 5.728], [1.29, 9.851, 2.079], [10.058, 8.847, 8.624]], "Zn": [[0.029, 2.357, 10.617], [9.302, 7.351, 7.639], [9.398, 2.192, 8.086], [10.072, 10.336, 1.974], [3.676, 0.532, 8.652]]}}, "structure_relaxed_by_dft": {"cubic_cell_side_angstrom": 10.721, "positions_angstrom": {"Hf": [[7.097, 4.406, 7.264], [6.723, 4.332, 3.696], [0.981, 7.977, 2.92], [0.865, 10.266, 7.961], [3.423, 3.837, 9.224], [8.472, 4.929, 10.089], [0.128, 8.034, 10.313]], "In": [[6.146, 10.527, 3.517], [6.075, 9.583, 6.989], [0.534, 5.05, 8.49], [7.994, 2.186, 1.374], [1.821, 5.416, 0.842], [9.823, 5.622, 5.1], [4.578, 2.628, 1.588], [2.631, 0.19, 3.575], [6.874, 7.113, 4.842], [5.41, 5.709, 1.22], [4.109, 7.852, 3.605], [5.696, 9.536, 0.678], [8.395, 2.095, 5.288], [4.766, 2.061, 5.853], [0.036, 2.79, 3.073], [8.502, 7.608, 1.979], [3.972, 5.134, 6.559], [3.501, 7.787, 9.12], [1.605, 7.752, 6.017], [6.234, 1.993, 8.952], [9.196, 9.588, 5.36], [2.595, 4.769, 3.833], [8.637, 10.269, 9.397], [2.685, 10.4, 0.65], [6.464, 7.299, 9.329], [1.347, 2.528, 6.069]], "O": [[9.783, 8.873, 3.309], [6.838, 9.305, 9.669], [4.446, 0.551, 4.511], [2.31, 8.744, 7.698], [1.342, 9.663, 9.944], [0.561, 6.834, 4.41], [6.955, 8.992, 2.256], [2.397, 8.882, 4.294], [9.361, 4.085, 8.368], [2.932, 1.389, 1.75], [3.176, 6.416, 5.193], [7.702, 6.177, 8.136], [4.315, 2.099, 9.866], [8.309, 4.327, 5.631], [5.657, 6.494, 3.162], [4.914, 7.407, 0.055], [8.057, 10.071, 7.205], [2.175, 1.03, 7.528], [6.789, 4.069, 9.375], [3.963, 5.686, 8.592], [8.21, 5.998, 3.491], [6.607, 3.898, 1.632], [5.727, 8.834, 4.963], [7.527, 2.372, 7.304], [4.587, 4.134, 3.092], [4.176, 9.532, 2.212], [9.926, 6.328, 9.644], [1.435, 3.787, 10.074], [2.105, 4.0, 7.588], [7.765, 1.319, 10.14], [3.861, 4.507, 0.408], [9.351, 9.139, 0.502], [0.342, 9.538, 6.161], [10.15, 1.671, 6.385], [0.178, 6.373, 6.951], [2.619, 6.676, 2.425], [6.114, 1.048, 1.728], [0.53, 4.078, 4.777], [6.38, 2.663, 4.715], [1.813, 6.817, 10.011], [8.005, 0.247, 4.39], [1.483, 4.007, 2.246], [4.079, 9.881, 9.934], [3.232, 3.388, 5.358], [9.396, 3.656, 0.5], [5.035, 3.485, 7.514], [5.223, 0.693, 7.47], [10.395, 0.931, 9.171], [1.151, 1.419, 4.232], [7.465, 6.424, 0.431], [10.085, 1.409, 1.547], [8.591, 3.024, 3.303], [0.012, 6.999, 1.419], [5.198, 7.913, 7.765], [8.643, 7.561, 5.774], [5.986, 5.359, 5.713], [1.28, 9.802, 2.037], [10.036, 8.827, 8.591]], "Zn": [[0.057, 2.352, 10.588], [9.269, 7.321, 7.63], [9.365, 2.178, 8.084], [10.04, 10.307, 1.979], [3.66, 0.524, 8.624]]}}, "run_times": ["melt and quench on the learned potential PET-MAD-S 1.6 (with VASP's single points, to correct its pressure), 6 runs (96 to 99 atoms): 1,972 to 6,749 s each on 16 vCPUs (AMD EPYC, Intel Xeon).", "r²SCAN+rVV10 relaxation in VASP, 6 runs (96 to 99 atoms): 879 to 9,755 s each on 16 vCPUs (AMD EPYC).", "r²SCAN response to a field in VASP, 3 runs (98 to 99 atoms): 2,125 to 3,785 s each on 16 vCPUs (AMD EPYC).", "r²SCAN+rVV10 force constants in VASP, 3 runs (98 to 99 atoms): 1,556 to 2,101 s each on 16 vCPUs (AMD EPYC).", "r²SCAN+rVV10 elastic constants in VASP, 5 runs (96 to 99 atoms): 2,733 to 3,919 s each on 16 vCPUs (AMD EPYC).", "HSE06 levels in VASP, 3 runs (98 to 99 atoms): 282 to 407 s each on 16 vCPUs (AMD EPYC).", "r²SCAN optical spectrum in VASP, 3 runs (98 to 99 atoms): 1,667 to 2,605 s each on 16 vCPUs (AMD EPYC, Intel Xeon)."]}